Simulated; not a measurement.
{"material": "amorphous SiO₂/largely crystalline HfO₂ with an oxide layer of In, at 10.9×10¹⁴ cations/cm²", "family": "thinner and thicker dipole layers between amorphous silica and largely crystalline hafnia", "design": {"dopant": "In", "codopant": null, "share": 50, "cations": 12}, "added_cations_1e14_per_cm2": {"In": 10.88}, "method": "Learned potentials made this structure. NEP89 quenched the two films, and PET-MAD relaxed them, and then, with every mass set to 25 u, melted the middle of the stack at 5000 K, held it at 3200 K for 4.5 ps, cooled it to 1400 K in 9 ps and then to 100 K, and relaxed it. r²SCAN at 500 eV (PAW, Γ point, dipole correction) then relaxed it for up to 12 steps, towards 0.12 eV/Å. Atoms tagged 0 stayed where the potentials put them, and those tagged 2 moved as one body. The undoped stacks' and crystalline oxides' values were calculated beforehand in the DFT code, with the same PAW files. A threshold shift is the vacuum step of a blank, which is the same stack with a layer of HfO₂, less this stack's. The blank's layer has as many cations as this one. What HSE06 adds to the blank is taken from a blank with eight. No cell was tested for whether bonds still join the silica to the hafnia.", "check_against_measurements": "At this dose the method failed its check. With La, Al and Y, mean shifts from the blank were 0.37 V off, where predicting no shift gives 0.29, though the three came out in the measured order. From the stack with no layer, which wasn't the check's zero, they were 0.20 V off. The measured values were interpolated or scaled from other doses, and the other elements and quantities are unchecked at this one. No measured shift was compared for In.", "limits": "There is no silicon channel, gate metal or fixed charge, and the layer was put at the interface by hand. The potentials have no explicit long-range electrostatics. PET-MAD's energies favour large dipoles more than r²SCAN's do, so it probably exaggerates differences between layers. The slab's free faces can set its gap. The melt's height is fixed by an assumed volume for each oxide, which the added thickness mostly repeats.", "note": "This is one small glass. Its step scatters from glass to glass by 0.6 to 1.2 V, depending on the layer, so only the mean of many is a prediction. A state's shares are as the DFT code divides it among the atoms, and another division would give other shares.", "zero_of_the_shifts": "The blank only adds HfO₂ to HfO₂, which should shift nothing, yet its vacuum step lies 0.41 ± 0.05 V from that of the stack with no layer, for an unknown cause. So the zero of these shifts is unsure by about that much, and those from the blank were mostly more negative than the measured ones. This layer's mean shift is negative from the blank and positive from the stack with no layer, so the calculation doesn't show which way it moves a threshold.", "threshold_shift_of_all_cells_V": {"mean": -0.212, "standard_error": 0.07, "cells": 126, "mean_from_the_stack_with_no_layer": 0.197}, "r2SCAN": {"vacuum_step_hafnia_less_silica_eV": -2.136, "slab_gap_eV": 2.31, "highest_filled_state_shares": {"O": 0.95, "Si": 0.0, "Hf": 0.01, "In": 0.04}, "lowest_empty_state_shares": {"O": 0.57, "Si": 0.02, "Hf": 0.04, "In": 0.37}, "threshold_shift_V": 0.879, "largest_force_left_eV_per_angstrom": 0.114, "dopants": {"In": {"effective_coordination_number": 4.55, "oxygen_bond_angstrom": 2.131, "share_of_its_oxygens_on_Si": 0.26, "share_of_its_oxygens_on_Hf": 0.57}}, "Si_O_Si_bridges": 44, "oxygens_on_one_Si": 8, "O_O_bonds": 0}, "HSE06_on_that_structure": {"vacuum_step_hafnia_less_silica_eV": -2.272, "slab_gap_eV": 3.389}, "structure_from_the_learned_potentials": {"cell_angstrom": [10.5, 10.5, 30.0], "elements": "O Si Si O O Si Si O O Si O O Si O O O O O Si O O O O O O O O O Si O O Si O O O Si Si O O O Si O O O Si O O Si O O Si Si Si O Si O O O O Si O O Si Si Si O Si Si O O O O Hf Hf O Hf Hf O O O Hf Hf O O O O O O O O O O Hf O O O Hf Hf Hf O O O O O O Hf O Hf O O O O O O O O O Hf Hf Hf O O O Hf O O O Hf O O Hf Hf Hf O O Hf O O Hf O O Hf O Hf O O O In O O O In O O In O In In O O O In In In O In O O In O O O In In", "tags": "100010111110100100110000101010101110111100001000010111000110101000100110121112112212122212122221121221112221121211222221211111121211212222111122111111111111111111111111111111", "positions_angstrom": [[10.039, 10.499, 9.919], [2.773, 7.508, 5.974], [5.548, 6.995, 6.778], [3.584, 1.217, 7.719], [3.035, 0.728, 10.371], [3.217, 6.475, 8.484], [10.41, 5.008, 10.486], [3.134, 1.9, 12.758], [4.908, 9.916, 9.246], [6.225, 9.599, 10.135], [8.244, 2.431, 9.176], [2.497, 7.604, 7.574], [2.708, 0.589, 11.962], [8.548, 8.969, 5.816], [0.393, 4.509, 6.553], [10.0, 8.838, 12.341], [6.854, 7.806, 7.29], [10.115, 5.268, 8.916], [4.15, 0.865, 9.202], [6.582, 7.99, 10.358], [9.142, 8.653, 8.386], [6.147, 5.694, 6.016], [2.276, 0.732, 5.587], [8.913, 0.657, 7.353], [1.43, 4.421, 10.618], [10.33, 0.14, 5.209], [1.108, 0.274, 12.013], [8.212, 4.478, 7.26], [0.254, 9.67, 11.165], [4.796, 1.503, 5.437], [7.671, 2.138, 11.834], [2.027, 4.667, 6.506], [2.959, 6.55, 10.066], [9.525, 7.219, 14.895], [5.202, 2.021, 9.648], [0.05, 9.358, 8.807], [5.401, 3.626, 9.474], [5.888, 9.698, 11.808], [1.802, 9.459, 14.874], [8.623, 4.751, 13.635], [6.69, 4.342, 6.717], [7.545, 0.778, 5.093], [4.416, 7.71, 5.822], [2.776, 3.269, 6.097], [6.209, 8.048, 11.971], [5.593, 3.934, 7.859], [2.401, 5.958, 5.538], [9.656, 5.201, 7.368], [9.346, 6.672, 6.757], [7.387, 10.5, 9.525], [8.824, 0.057, 5.821], [2.873, 5.098, 10.82], [3.219, 9.014, 14.13], [0.933, 8.645, 10.011], [1.202, 10.078, 5.914], [2.55, 5.073, 7.995], [4.798, 6.534, 8.138], [10.213, 6.317, 11.362], [4.083, 4.25, 10.153], [6.364, 1.635, 5.85], [9.366, 3.885, 10.972], [6.475, 1.238, 7.432], [8.001, 3.123, 10.634], [3.366, 1.736, 6.204], [7.773, 1.135, 8.415], [0.888, 9.844, 7.505], [4.068, 6.16, 13.367], [8.456, 7.984, 7.082], [6.737, 3.186, 5.605], [3.105, 5.293, 12.406], [7.345, 7.999, 13.106], [1.851, 8.677, 5.321], [2.586, 5.748, 19.309], [4.576, 2.242, 24.481], [4.822, 9.887, 18.905], [7.97, 3.287, 20.854], [2.941, 0.572, 19.339], [2.825, 1.094, 24.905], [6.088, 1.704, 14.28], [2.323, 0.855, 17.384], [2.823, 10.159, 23.378], [6.328, 10.158, 23.376], [6.512, 4.254, 17.517], [4.576, 3.495, 22.9], [4.602, 5.126, 19.483], [6.328, 8.785, 24.846], [9.826, 8.784, 24.858], [8.087, 8.747, 22.895], [0.979, 7.092, 19.036], [2.824, 6.346, 24.907], [6.394, 9.857, 21.266], [4.576, 0.77, 23.091], [9.823, 4.904, 23.382], [8.075, 6.023, 23.087], [6.327, 1.093, 24.904], [2.753, 4.388, 21.142], [8.094, 8.603, 20.651], [4.575, 7.492, 24.478], [9.835, 5.92, 19.367], [1.068, 8.746, 22.895], [8.078, 3.497, 22.898], [9.658, 2.132, 20.96], [6.36, 7.433, 20.338], [6.891, 9.084, 16.229], [1.075, 0.774, 23.089], [2.822, 4.906, 23.385], [4.574, 6.02, 23.092], [1.052, 8.513, 20.643], [8.149, 4.651, 19.369], [6.327, 3.534, 24.853], [0.926, 4.538, 19.284], [8.078, 0.773, 23.086], [4.2, 2.062, 19.561], [2.81, 9.942, 21.091], [1.074, 3.495, 22.902], [2.821, 8.786, 24.846], [6.325, 6.345, 24.905], [8.078, 2.24, 24.48], [6.325, 4.907, 23.382], [6.46, 5.861, 19.008], [4.577, 8.745, 22.895], [4.541, 9.491, 14.987], [0.945, 9.823, 19.027], [8.446, 3.422, 17.53], [9.929, 9.914, 21.192], [1.45, 1.684, 20.017], [9.799, 4.704, 21.253], [8.077, 7.492, 24.478], [7.913, 2.029, 19.027], [9.821, 3.532, 24.856], [9.856, 0.839, 19.417], [0.866, 3.346, 20.88], [1.072, 7.494, 24.479], [2.912, 7.372, 20.588], [9.822, 6.341, 24.907], [9.826, 10.154, 23.38], [9.825, 1.089, 24.907], [1.073, 6.021, 23.091], [4.715, 3.565, 20.802], [6.395, 4.722, 21.242], [4.678, 5.051, 14.412], [1.535, 9.561, 16.969], [2.825, 3.535, 24.857], [1.075, 2.24, 24.484], [5.115, 6.94, 12.382], [10.09, 9.333, 16.493], [1.091, 3.81, 15.209], [4.626, 8.555, 20.773], [8.552, 0.332, 14.194], [3.303, 9.714, 12.675], [3.834, 2.909, 16.142], [9.928, 4.901, 15.216], [2.986, 8.384, 17.402], [8.229, 10.001, 19.224], [4.989, 8.669, 17.0], [2.802, 4.983, 17.497], [8.944, 6.682, 12.862], [6.594, 10.159, 14.376], [3.249, 7.373, 14.104], [8.588, 3.015, 15.675], [10.251, 2.249, 17.964], [8.546, 7.922, 16.692], [8.03, 2.5, 13.783], [4.685, 4.796, 16.577], [8.275, 7.211, 18.651], [4.283, 2.677, 14.19], [9.753, 7.389, 20.842], [6.283, 2.21, 21.046], [1.809, 3.023, 16.899], [9.513, 5.198, 17.308], [6.708, 4.106, 10.312], [5.535, 6.695, 17.415], [10.066, 9.43, 14.32], [6.358, 0.685, 19.593]]}, "structure_after_r2SCAN": {"cell_angstrom": [10.5, 10.5, 30.0], "elements": "O Si Si O O Si Si O O Si O O Si O O O O O Si O O O O O O O O O Si O O Si O O O Si Si O O O Si O O O Si O O Si O O Si Si Si O Si O O O O Si O O Si Si Si O Si Si O O O O Hf Hf O Hf Hf O O O Hf Hf O O O O O O O O O O Hf O O O Hf Hf Hf O O O O O O Hf O Hf O O O O O O O O O Hf Hf Hf O O O Hf O O O Hf O O Hf Hf Hf O O Hf O O Hf O O Hf O Hf O O O In O O O In O O In O In In O O O In In In O In O O In O O O In In", "tags": "100010111110100100110000101010101110111100001000010111000110101000100110121112112212122212122221121221112221121211222221211111121211212222111122111111111111111111111111111111", "positions_angstrom": [[10.057, 10.555, 9.872], [2.773, 7.508, 5.974], [5.548, 6.995, 6.778], [3.584, 1.217, 7.719], [2.987, 0.856, 10.335], [3.217, 6.475, 8.484], [10.432, 5.026, 10.479], [3.18, 1.872, 12.814], [4.885, 9.968, 9.297], [6.225, 9.663, 10.141], [8.245, 2.452, 9.15], [2.497, 7.604, 7.574], [2.719, 0.642, 11.922], [8.548, 8.969, 5.816], [0.393, 4.509, 6.553], [9.972, 8.941, 12.27], [6.854, 7.806, 7.29], [10.115, 5.268, 8.916], [4.142, 0.923, 9.204], [6.599, 8.065, 10.348], [9.142, 8.653, 8.386], [6.147, 5.694, 6.016], [2.276, 0.732, 5.587], [8.913, 0.657, 7.353], [1.437, 4.401, 10.624], [10.33, 0.14, 5.209], [1.108, 0.334, 12.018], [8.212, 4.478, 7.26], [0.269, 9.751, 11.117], [4.796, 1.503, 5.437], [7.642, 2.21, 11.79], [2.027, 4.667, 6.506], [2.937, 6.56, 10.062], [9.699, 7.523, 14.786], [5.214, 2.054, 9.661], [0.05, 9.358, 8.807], [5.404, 3.66, 9.466], [5.941, 9.774, 11.823], [1.952, 9.592, 14.724], [8.703, 5.009, 13.574], [6.69, 4.342, 6.717], [7.545, 0.778, 5.093], [4.416, 7.71, 5.822], [2.776, 3.269, 6.097], [6.233, 8.103, 11.954], [5.593, 3.934, 7.859], [2.401, 5.958, 5.538], [9.656, 5.201, 7.368], [9.346, 6.672, 6.757], [7.404, 10.53, 9.543], [8.824, 0.057, 5.821], [2.866, 5.109, 10.808], [3.328, 9.085, 13.962], [0.958, 8.695, 10.014], [1.202, 10.078, 5.914], [2.55, 5.073, 7.995], [4.798, 6.534, 8.138], [10.305, 6.357, 11.334], [4.09, 4.274, 10.159], [6.364, 1.635, 5.85], [9.362, 3.926, 10.973], [6.475, 1.238, 7.432], [8.001, 3.178, 10.583], [3.366, 1.736, 6.204], [7.773, 1.135, 8.415], [0.888, 9.844, 7.505], [4.106, 6.228, 13.285], [8.456, 7.984, 7.082], [6.737, 3.186, 5.605], [3.121, 5.319, 12.39], [7.337, 8.072, 13.108], [1.851, 8.677, 5.321], [2.878, 6.086, 19.016], [4.875, 2.539, 24.217], [5.087, 10.188, 18.664], [8.256, 3.56, 20.604], [3.222, 0.855, 19.075], [3.124, 1.391, 24.641], [6.191, 1.913, 14.21], [2.569, 1.028, 17.14], [3.122, 10.456, 23.114], [6.627, 10.455, 23.112], [6.807, 4.502, 17.292], [4.874, 3.792, 22.635], [4.888, 5.413, 19.2], [6.626, 9.082, 24.582], [10.125, 9.081, 24.593], [8.385, 9.044, 22.631], [1.243, 7.392, 18.79], [3.122, 6.643, 24.642], [6.696, 10.159, 21.004], [4.874, 1.067, 22.826], [10.122, 5.201, 23.118], [8.374, 6.32, 22.822], [6.625, 1.39, 24.64], [3.049, 4.702, 20.891], [8.384, 8.882, 20.401], [4.874, 7.79, 24.214], [10.132, 6.188, 19.106], [1.366, 9.044, 22.631], [8.377, 3.794, 22.634], [9.959, 2.436, 20.715], [6.641, 7.724, 20.09], [7.056, 9.464, 16.046], [1.373, 1.071, 22.825], [3.121, 5.203, 23.12], [4.873, 6.317, 22.828], [1.331, 8.79, 20.414], [8.439, 4.924, 19.132], [6.626, 3.832, 24.588], [1.251, 4.828, 19.013], [8.376, 1.07, 22.822], [4.433, 2.376, 19.316], [3.1, 10.24, 20.847], [1.373, 3.792, 22.638], [3.12, 9.083, 24.582], [6.624, 6.642, 24.641], [8.376, 2.537, 24.216], [6.624, 5.204, 23.117], [6.766, 6.149, 18.761], [4.875, 9.042, 22.631], [4.681, 9.589, 14.735], [1.211, 10.095, 18.832], [8.732, 3.672, 17.302], [10.208, 10.216, 20.948], [1.737, 1.966, 19.775], [10.112, 5.0, 20.988], [8.376, 7.79, 24.213], [8.237, 2.279, 18.791], [10.12, 3.83, 24.592], [10.157, 1.112, 19.19], [1.174, 3.643, 20.615], [1.371, 7.791, 24.215], [3.195, 7.675, 20.344], [10.121, 6.638, 24.643], [10.124, 10.452, 23.116], [10.124, 1.386, 24.643], [1.372, 6.318, 22.827], [4.987, 3.868, 20.535], [6.681, 5.008, 20.979], [4.824, 5.149, 14.276], [1.763, 9.746, 16.804], [3.124, 3.832, 24.593], [1.373, 2.537, 24.22], [5.115, 7.006, 12.272], [10.285, 9.685, 16.379], [1.377, 4.072, 14.983], [4.912, 8.857, 20.512], [8.672, 0.536, 13.994], [3.318, 9.702, 12.47], [4.025, 3.112, 16.094], [10.18, 5.117, 14.986], [3.234, 8.587, 17.299], [8.535, 10.257, 18.961], [5.196, 8.916, 16.775], [3.065, 5.363, 17.205], [9.056, 6.936, 12.791], [6.705, 10.366, 14.1], [3.307, 7.446, 14.023], [8.916, 3.174, 15.477], [10.582, 2.556, 17.757], [8.702, 8.313, 16.508], [8.135, 2.705, 13.675], [4.959, 4.998, 16.417], [8.558, 7.475, 18.417], [4.358, 2.842, 14.113], [10.034, 7.676, 20.596], [6.558, 2.502, 20.745], [1.991, 3.334, 16.749], [9.826, 5.406, 17.088], [6.72, 4.169, 10.269], [5.857, 6.964, 17.154], [10.239, 9.711, 14.193], [6.652, 0.954, 19.308]]}, "run_times": ["melt and quench of 2 cells with the learned potential PET-MAD, 64 runs (174 atoms): 3,226 to 5,689 s each on 4 vCPUs (AMD EPYC, Intel Xeon).", "r²SCAN relaxation, 127 runs (174 atoms): 132 to 1,174 s each on 16 vCPUs (AMD EPYC, Intel Xeon).", "HSE06 single point, 4 runs (174 atoms): 539 to 1,012 s each on 16 vCPUs (AMD EPYC, Intel Xeon)."]}